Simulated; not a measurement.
{"material": "a (001) superlattice of rock-salt MgO and CaO, with 3 and 1 planes of cations in turn, stress-free", "wanted": "its permittivity, soft modes and gap, as a capacitor's dielectric", "series": ["a (001) superlattice of rock-salt MgO and another oxide, with 3 and 1 planes of cations in turn, stress-free: that oxide changes", "a (001) superlattice of rock-salt MgO and CaO, stress-free: the number of planes of each changes", "a (hkl) superlattice of rock-salt MgO and CaO, with 3 and 1 planes of cations in turn, stress-free: the layers' plane changes"], "method": "Plane-wave PAW DFT in VASP 6.6.1 (a patched build, r10), at 0 K and without spin, in a neutral periodic cell, Mg₆Ca₂O₈. It has a cutoff of 600 eV, mostly the GW potentials, a correction for Pulay stress, and 18 k-points, moved a quarter of a step off Γ. The learned potential PET-MAD searched for distortions from 34 shaken starts, and PBEsol relaxed its lowest minimum. Each functional relaxed the atoms and the lattice itself, and went on downhill wherever a vibration at Γ was unstable, alone or with a strain, whose stiffness was taken from the learned potential. So only distortions with this cell's period were tried. Force constants are by central differences: along all 45 directions in PBEsol, and along the soft and polar ones (7 in r²SCAN+rVV10 and 7 in the LDA) in the others, with PBEsol's between the rest. Optical permittivities and Born charges are by perturbation theory, which VASP doesn't have for meta-GGAs. So each permittivity that is labelled r²SCAN+rVV10 has that functional's structure and forces, but PBEsol's optical part and Born charges on that structure. For fields of 1 MV/cm, the atoms are relaxed at fixed strain under the field's forces on their zero-field Born charges, with the symmetry that the field leaves. Gaps are on a finer mesh through Γ. A hybrid's is for the r²SCAN+rVV10 structure, as PBEsol's gap there plus the hybrid's change from it on a coarse mesh. The dielectric-dependent hybrid is PBE0 with its share of exact exchange set to 1 over PBEsol's mean optical permittivity there.", "definitions": "Permittivities are relative and at fixed strain, for one domain with classical ions at 0 K, and have no part from moving walls, hopping defects or carriers. a, b and c are the conventional axes of the ideal rock-salt structure, as this cell deforms them. Where it shears them, values along a, b and c are along the three perpendicular directions that lie nearest to them. A mean is a third of the trace. A numerical range is for every force constant being 0.1 eV/Å² stiffer or softer, and a permittivity is given as over a value where a direction that carries a dipole is too flat to resolve. The permittivity between two fields is the change in electric displacement over the change in field, each applied to the relaxed cell. An axis's soft mode is the lowest transverse vibration that gives at least a tenth of the ions' permittivity along it, or else the one that gives most. Where several give about a tenth, a slight change in the forces can change which that is. A negative frequency is an imaginary one. A polar distortion is one that allows a polarisation which the ions on their ideal sites wouldn't, and may be only a dopant's off-centring. Shifts are from the nearest ideal sites, less the anions' mean shift. Their polarisation has no part from the electrons, and includes that of the atoms that move around a dopant or vacancy, which isn't ferroelectricity. Space groups hold within 0.012 Å, and coordinations are Hoppe's effective ones. A cell's framework is the bonds of the cations on Mg's sites, up to 1.3 times each one's mean length. The cell counts as its phase while it keeps most of the ideal framework's bonds, gains few others, and keeps roughly its shape, so it may be tilted, distorted, or rebuilt around a dopant.", "known_errors": ["Against measurements, where the first method is judged by marks that were set beforehand. In these checks alone, a cell with any polar distortion counts as having a 1/ε of 0, since none of the measured crystals is ferroelectric.", "1/ε of rock-salt oxides at room temperature, in r²SCAN+rVV10, PBEsol and the LDA: 4 values are off by a mean 20%, 32% and 29%, or with signs −18%, −32% and −27% (mark 20%). That passes.", "1/ε between undoped oxides or their axes, in r²SCAN+rVV10, PBEsol and the LDA: 20 changes are off by 23%, 24% and 26% of their mean size (mark 50%); the sign is right in 20, 20 and 20 of 20 (mark 80%). That passes. Scored again afterwards, with each polar cell's own permittivity: 20 changes are off by 24%, 26% and 26% of their mean size; the sign is right in 20, 19 and 20 of 20.", "The permittivity in a field has no check against measurements for such oxides.", "Undoped oxides' soft modes at room temperature, in r²SCAN+rVV10, PBEsol and the LDA: 11 values are off by a mean 17%, 27% and 15%, or with signs −14%, −27% and −9% (mark 15%). That misses.", "Undoped oxides' lattice constants at room temperature, in r²SCAN+rVV10, PBEsol and the LDA: 12 values are off by a mean 0.2%, 0.3% and 1.2%, or with signs −0.2%, −0.3% and −1.2% (mark 0.5%). That passes.", "Undoped oxides' optical permittivity, which for the first method is PBEsol's on its structure, in r²SCAN+rVV10, PBEsol and the LDA: 7 values are off by a mean 15%, 16% and 15%, or with signs 15%, 16% and 15% (mark 10%). That misses.", "Undoped oxides' gaps, mostly optical ones, in HSE06, the dielectric-dependent hybrid, r²SCAN+rVV10, PBEsol and the LDA: 18 values are off by a mean 8%, 6%, 29%, 42% and 40%, or with signs −2.6%, 3.0%, −29%, −42% and −40% (mark 10%); 11 changes are off by 38%, 20%, 38%, 48% and 43% of their mean size (mark 50%); the sign is right in 10, 11, 10, 9 and 10 of 11 (mark 80%). That passes.", "No superlattice has a check against measurements.", "Measured films of about Mg₁₃Be₃O₁₆ have a permittivity of 18 (Lee and others), nearly twice MgO's, which this method misses: r²SCAN+rVV10 gives about 9.6, against MgO's 9.5.", "A finer k-mesh moved a soft mode's force constant by up to 0.1 eV/Å² in rutile, anatase and SrTiO₃, which is about 3% of a permittivity of 100, and 30% of one of 1,000. Equivalent axes can differ by as much. Four cases were repeated whole on finer meshes, which moved their gaps by under 1%.", "In the first 63 repeats in Quantum ESPRESSO, with other potentials, PBEsol's 1/ε differed by a median 3%. Soft crystals differed more: KTaO₃'s permittivity was about 330 here and 2,500 there, and BaO's 109 and 75.", "The learned potential slightly favours polar forms. Of the first 135 cells that were searched again from another seed, two ended lower, by 1 and 4 meV per formula unit. "], "static_permittivity_normal_to_the_layers": {"r²SCAN+rVV10": 14.6, "PBEsol": 14.8, "LDA": 13.7}, "static_permittivity_along_a_b_c": {"r²SCAN+rVV10": [16.9, 16.9, 14.6], "PBEsol": [17.6, 17.6, 14.8], "LDA": [16.1, 16.1, 13.7]}, "mean_static_permittivity": {"r²SCAN+rVV10": 16.1, "PBEsol": 16.7, "LDA": 15.3}, "optical_permittivity_along_a_b_c": {"PBEsol on the r²SCAN+rVV10 structure": [3.51, 3.51, 3.39], "PBEsol": [3.51, 3.51, 3.41], "LDA": [3.46, 3.46, 3.35]}, "normal to the layers": {"static_permittivity's_numerical_range": {"r²SCAN+rVV10": [14.3, 14.9], "PBEsol": [14.5, 15.1], "LDA": [13.4, 13.9]}, "permittivity_between_fields_of_±1_MV_per_cm": {"r²SCAN+rVV10": 14.6, "PBEsol": 14.8, "LDA": 13.7}, "polarisation_gained_in_each_field_uC_per_cm2": {"r²SCAN+rVV10": [1.21, 1.21], "PBEsol": [1.22, 1.22], "LDA": [1.12, 1.12]}, "energy_stored_in_each_field_J_per_cm3": {"r²SCAN+rVV10": [0.6, 0.6], "PBEsol": [0.61, 0.61], "LDA": [0.56, 0.56]}}, "soft_mode_along_a_b_c_per_cm": {"r²SCAN+rVV10": [250, 250, 192], "PBEsol": [243, 243, 194], "LDA": [261, 261, 206]}, "its_share_of_the_ions'_permittivity": {"r²SCAN+rVV10": [0.89, 0.89, 0.65], "PBEsol": [0.87, 0.87, 0.6], "LDA": [0.9, 0.9, 0.6]}, "the_cell's_lowest_and_highest_optical_vibration_per_cm": {"PBEsol": [136, 612]}, "gap_eV": {"r²SCAN+rVV10": 4.65, "PBEsol": 3.73, "LDA": 4.03, "HSE06": 5.59, "dielectric-dependent hybrid": 6.71}, "dielectric-dependent_hybrid's_share_of_exact_exchange": 0.288, "space_group": {"r²SCAN+rVV10": "P4/mmm", "PBEsol": "P4/mmm", "LDA": "P4/mmm"}, "a_b_c_A": {"r²SCAN+rVV10": [4.401, 4.401, 4.334], "PBEsol": [4.412, 4.412, 4.346], "LDA": [4.361, 4.361, 4.296]}, "angles_deg": {"r²SCAN+rVV10": [90.0, 90.0, 90.0], "PBEsol": [90.0, 90.0, 90.0], "LDA": [90.0, 90.0, 90.0]}, "volume_per_formula_unit_A3": {"r²SCAN+rVV10": 20.99, "PBEsol": 21.15, "LDA": 20.43}, "mean_polar_shift_of_Mg_along_a_b_c_A": {"r²SCAN+rVV10": [0.0, 0.0, 0.0], "PBEsol": [0.0, 0.0, 0.0], "LDA": [0.0, 0.0, 0.0]}, "what_explains_them_in_r²SCAN+rVV10": {"by_element": {"Mg": {"mean_bond_A": 2.159, "shortest_bond_A": 2.029, "coordination": 5.8, "largest_shift_A": 0.12, "mean_PBEsol_born_charge_along_a_b_c_e": [2.03, 2.03, 2.04]}, "Ca": {"mean_bond_A": 2.229, "shortest_bond_A": 2.201, "coordination": 5.9, "largest_shift_A": 0.0, "mean_PBEsol_born_charge_along_a_b_c_e": [2.45, 2.45, 2.08]}, "O": {"largest_shift_A": 0.14, "mean_PBEsol_born_charge_along_a_b_c_e": [-2.13, -2.13, -2.05]}}, "framework's_bonds": {"ideal": 48, "lost": 0, "new": 0}, "valence_edge": {"over_the_mean_potential_at_the_oxygen_cores_eV": 121.49, "elements'_shares": {"O": 0.97}}, "conduction_edge": {"over_the_mean_potential_at_the_oxygen_cores_eV": 126.14, "elements'_shares": {"Mg": 0.45, "O": 0.43, "Ca": 0.12}}}, "changes": {"from": "rock-salt MgO, stress-free", "1000 over the mean static permittivity": {"r²SCAN+rVV10": -43.6, "PBEsol": -39.1, "LDA": -40.8, "methods_agree_on_the_sign": "yes"}, "the gap, in eV": {"r²SCAN+rVV10": -1.1, "PBEsol": -0.92, "LDA": -1.01, "HSE06": -1.07, "dielectric-dependent hybrid": -1.4, "methods_agree_on_the_sign": "yes"}}, "r²SCAN+rVV10_structure": {"cell_A": [[4.401, 0.0, 0.0], [0.0, 4.401, 0.0], [0.0, 0.0, 8.668]], "fractional_positions": {"Mg": "0.0000 0.0000 0.0134; 0.0000 0.5000 0.2500; 0.5000 0.0000 0.2500; 0.5000 0.5000 0.0134; 0.0000 0.0000 0.4866; 0.5000 0.5000 0.4866", "Ca": "0.0000 0.5000 0.7500; 0.5000 0.0000 0.7500", "O": "0.5000 0.5000 0.2500; 0.5000 0.0000 0.0159; 0.0000 0.5000 0.0159; 0.0000 0.0000 0.2500; 0.5000 0.5000 0.7500; 0.5000 0.0000 0.4841; 0.0000 0.5000 0.4841; 0.0000 0.0000 0.7500"}}, "run_times": ["a search with the learned potential PET-MAD, 3 runs (16 atoms): 26 to 34 s each on 16 vCPUs (AMD EPYC).", "PBEsol relaxation in VASP, 6 runs (16 atoms): 27 to 160 s each on 16 vCPUs (AMD EPYC, Intel Xeon).", "PBEsol forces on displaced atoms in VASP, 3 runs (16 atoms): 86 to 301 s each on 16 vCPUs (AMD EPYC, Intel Xeon).", "r²SCAN+rVV10 relaxation in VASP, 3 runs (16 atoms): 354 to 951 s each on 16 vCPUs (AMD EPYC).", "PBEsol permittivity and Born charges by perturbation theory in VASP, 4 runs (16 atoms): 111 to 528 s each on 16 vCPUs (AMD EPYC, Intel Xeon).", "r²SCAN+rVV10 forces on displaced atoms in VASP, 3 runs (16 atoms): 383 to 694 s each on 16 vCPUs (AMD EPYC).", "r²SCAN+rVV10 relaxation under constant forces in VASP (16 atoms): 368 s on 16 vCPUs (AMD EPYC).", "r²SCAN+rVV10 levels on a fine mesh in VASP (16 atoms): 306 s on 16 vCPUs (AMD EPYC).", "PBEsol relaxation under constant forces in VASP (16 atoms): 72 s on 16 vCPUs (AMD EPYC).", "PBEsol levels on a fine mesh in VASP, 4 runs (16 atoms): 38 to 185 s each on 16 vCPUs (AMD EPYC, Intel Xeon).", "LDA relaxation in VASP, 3 runs (16 atoms): 36 to 184 s each on 16 vCPUs (AMD EPYC, Intel Xeon).", "LDA forces on displaced atoms in VASP, 3 runs (16 atoms): 42 to 172 s each on 16 vCPUs (AMD EPYC).", "LDA permittivity and Born charges by perturbation theory in VASP (16 atoms): 150 s on 16 vCPUs (AMD EPYC).", "LDA relaxation under constant forces in VASP (16 atoms): 57 s on 16 vCPUs (AMD EPYC).", "LDA levels on a fine mesh in VASP (16 atoms): 200 s on 16 vCPUs (AMD EPYC).", "HSE06 single point in VASP, 3 runs (16 atoms): 140 to 356 s each on 32 vCPUs (AMD EPYC, Intel Xeon).", "dielectric-dependent hybrid single point in VASP (16 atoms): 298 s on 32 vCPUs (AMD EPYC)."]}